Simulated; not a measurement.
{"formula": "Na3SbS4", "space_group": "P-42_1c", "property": "relaxed structure and ground state", "method": {"name": "r²SCAN+rVV10", "program": "dft", "spin_orbit_shift_from": {"band gap": "r²SCAN+rVV10+SOC", "formation energy": "r²SCAN+rVV10+SOC"}, "in_general": "The crystal is relaxed with density functional theory in a plane-wave PAW code, using r²SCAN+rVV10, with spin. That is r²SCAN, a meta-GGA functional, with the nonlocal rVV10 term for dispersion forces. DFT starts from a learned potential's guess (PET-MAD or PET-OMat) where that lies near the starting structure, and from the starting structure too where the guess goes far. A few collinear magnetic orders are tried wherever a moment survives, and the relaxation keeps the starting symmetry unless such an order lowers it. All this is at 0 K, for perfectly ordered crystals, without zero-point energy, spin–orbit coupling or a Hubbard U."}, "structure": {"cell": {"a": 7.068, "c": 7.271}, "sites": [["Na", "2a", 0, 0, 0], ["Na", "4d", 0, 0.5, 0.0714], ["Sb", "2b", 0, 0, 0.5], ["S", "8e", 0.1725, 0.2117, 0.3175]], "relaxed_in": "r²SCAN+rVV10", "starting_structure": "a measured one from the Crystallography Open Database", "before_relaxation": {"space_group": "P-42_1c", "cell": {"a": 7.165, "c": 7.29}, "sites": [["Na", "2a", 0, 0, 0], ["Na", "4d", 0, 0.5, 0.0601], ["Sb", "2b", 0, 0, 0.5], ["S", "8e", 0.1724, 0.2056, 0.3171]]}}, "values": {"volume_Å3_per_atom": 22.7, "density_g_per_cm3": 2.92, "formation_energy_eV_per_atom": -0.944, "cohesive_energy_eV_per_atom": 3.26, "band_gap_eV": 2.38, "least_direct_gap_eV": 2.38, "formation_energy_with_spin_orbit_eV_per_atom": -0.941, "band_gap_with_spin_orbit_eV": 2.37, "magnetic_order": "none"}, "measured": ["Measured at an unlisted temperature: a = 7.165 Å and c = 7.290 Å (Gamo et al., ACS Applied Energy Materials, 2021; COD 4518779). The relaxed volume is 2.9% smaller. In the measured cell, the relaxed fractional coordinates put every atom within 0.09 Å of its measured place."], "notes_on_the_results": {"notes": ["Relaxed Na₃SbS₄: space group P-42_1c, 16 atoms in the primitive cell, 22.70 Å³ per atom, 2.92 g/cm³", "Neighbours: Na1 has 8 S (4 at 3.01 and 4 at 3.36 Å) [NaS₈ triangular dodecahedron]. Na2 has 6 S (2 at 2.87, 2 at 2.97 and 2 at 3.01 Å). Sb has 4 S at 2.34 Å [SbS₄ tetrahedron]. S has 1 Sb at 2.34 Å and 5 Na at 2.87 to 3.36 Å. The shortest Na–Na distance is 3.57 Å and Na–Sb 3.57 Å.", "Formation energy: −0.944 eV per atom, from bcc Na (space group Im-3m), rhombohedral Sb (space group R-3m) and orthorhombic S₈ (space group Fddd).", "Magnetism: no moments survive from a start with parallel spins.", "Band gap (r²SCAN+rVV10): 2.38 eV, direct, at Γ.", "Band gap in r²SCAN+rVV10, with spin–orbit coupling: 2.37 eV, against 2.38 eV without it. With it the gap is direct, or nearly so.", "In r²SCAN+rVV10 the coupling raises the formation energy by 0.003 eV per atom, to −0.941."]}, "run_times": {"this_calculation": ["r²SCAN+rVV10 single point, 3 runs (16 atoms): from 6 s (3×3×3 k-mesh) to 16 s (36 k-points, spin-polarised) on 4 vCPUs (AMD EPYC), summing to 35 s.", "r²SCAN+rVV10 relaxation (16 atoms, 36 k-points, 6 steps): 8 s on 16 vCPUs (AMD EPYC).", "r²SCAN+rVV10 single point with band energies (16 atoms, 36 k-points, bands at 42 k-points): 9 s on 16 vCPUs (AMD EPYC).", "r²SCAN+rVV10 single point with band energies (16 atoms, 36 k-points, bands at 3 k-points): 7 s on 4 vCPUs (AMD EPYC).", "r²SCAN+rVV10+SOC single point with band energies (16 atoms, 3×3×3 k-mesh, bands at 11 k-points): 15 s on 16 vCPUs (AMD EPYC).", "Together these used 11 vCPU-minutes."]}}